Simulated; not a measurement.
{"formula": "W7MoSe16", "space_group": "P-6m2", "property": "point defect", "of": {"defect": "Nb on W's site", "site": ["W", "3k", 0.8327, 0.1673, 0.5]}, "method": {"name": "HSE06 supercell at one k-point, with the atoms held where r²SCAN+rVV10 left them after a search in PBEsol, and corrected for its size", "program": "VASP 6.6.1, with our DFT code for the band gap and the permittivities, and pydefect 0.10.1 for the correction", "known_error": "Only two deep acceptors' levels were checked, which were 0.06 and 0.13 eV deeper than measured."}, "notes": ["Where Nb has a partly filled d or f shell, its levels are less sure, since its structures and spins are r²SCAN's, and a hybrid too can misplace such a shell.", "Only the nearest neighbours are listed, so longer bonds may be left out."], "caution": "Some of these results are doubtful; see the notes after them.", "structure": {"cell": {"a": 6.602, "c": 13.143}, "sites": [["W", "1a", 0, 0, 0], ["W", "3j", 0.5, 0.5, 0], ["W", "3k", 0.8327, 0.1673, 0.5], ["Mo", "1d", "1/3", "2/3", 0.5], ["Se", "2g", 0, 0, 0.3737], ["Se", "2h", "1/3", "2/3", 0.1267], ["Se", "6n", 0.5001, 0.4999, 0.3734], ["Se", "6n", 0.8333, 0.1667, 0.1267]], "relaxed_in": "r²SCAN+rVV10", "starting_structure": "an ordered model of a disordered alloy, made by putting other elements into a structure from the Materials Project or the Crystallography Open Database and relaxing it with the learned potential PET-OMat"}, "values": {"host_band_gap_eV": 1.48, "stable_charges": [0, -1], "transition_levels": [{"charges": "0/-1", "above_valence_band_eV": null, "below_conduction_band_eV": null}]}, "ground_state": {"method": "r²SCAN+rVV10", "program": "our DFT code", "energy_above_hull_meV_per_atom": 0, "magnetic_order": "none"}, "notes_on_the_results": {"notes": ["Charges from +1 to −1 were calculated, in a supercell of 72 atoms whose images lie 11.4 Å apart. There, at one mean-value k-point, away from Γ, VASP relaxed ten defect structures with PBEsol, and then, with r²SCAN+rVV10, the best at each charge that the defect held. A relaxation stops, often at its first step in the second functional, once it is predicted to gain under 4 meV more in the first or 8 meV in the second, and that gain is counted. One that runs out of steps may have up to 50 meV left. The size correction (after Kumagai and Oba) uses a static permittivity of 6.4 to 14.8 by axis. Of three sites it is on the one that is lowest at a charge of +1, by 0.01 and 0.01 eV in PBEsol. Its other charges were started only there, and on another site its levels may differ.", "VASP then ran HSE06 on two of the defect's structures and on the perfect cell, with the atoms held. Those are the states that were stable in r²SCAN or might become so, and the hybrid hasn't tested any other charge. The valence-band top is the perfect cell's highest level, moved by r²SCAN's step from its k-point to the true top, and the gap of 1.5 eV is HSE06's by our DFT code. These values leave out spin–orbit coupling, which narrows the ground state's gap by 0.07 eV.", "A carrier is widely spread in the hybrid. In so small a cell its exchange with itself and the size correction then make its level too deep, so that isn't settled. In our tests such acceptors came out 0.15 to 0.35 eV deeper than measured.", "As the Fermi level rises through the gap, the defect's charge goes from 0 to −1. (0/−1) isn't settled, and came out 0.22 eV above the valence-band top and 1.26 eV below the conduction-band bottom. No positive state was found to be stable in the gap.", "Counting from the valence-band top, the study from r²SCAN+rVV10's energies, in the same gap, has (0/−1) shallow, about 0.093 eV from the valence-band top by a hydrogen-like model.", "At a charge of 0, with one unpaired electron and 54% of the atoms' spin on two Mo, one Nb and four W, it has 6 Se at 2.57 Å, where W had 6 Se at 2.53 Å. At a charge of −1, it has 6 Se at 2.57 Å, where W had 6 Se at 2.53 Å.", "At a charge of 0 a carrier has a wide orbital, which in so small a cell gains up to 0.09 eV too much by exchange with itself, so it may be bound that much less.", "The remaining notes are on the crystal's structure and ground state.", "At its size, the gap in r²SCAN+rVV10 is typically 20 to 40% too narrow, by our tests, and can be under half the real one."]}, "run_times": {"this_property": ["Our DFT code, r²SCAN single point, 2 runs (24 atoms): 18 s (32 k-points) and 41 s (108 k-points) on 4 vCPUs (AMD EPYC 9R45).", "Our DFT code, r²SCAN single point with band energies (24 atoms, 32 k-points, bands at 40 k-points): 27 s on 16 vCPUs (AMD EPYC).", "Our DFT code, r²SCAN single point with band energies, 3 runs (24 atoms): from 33 s (32 k-points, bands at 8 k-points) to 36 s (75 k-points, bands at 4 k-points) on 4 vCPUs (AMD EPYC), summing to 1.7 min.", "Our DFT code, HSE06 single point with band energies (24 atoms, 32 k-points, bands at 2 k-points): 2.4 min on 32 vCPUs (AMD EPYC).", "Our DFT code, r²SCAN DFPT Γ-point phonons, permittivity and Born charges with their ground state (24 atoms, 75 k-points, further k-points of its own for the field's response): 4.9 min on 16 vCPUs (AMD EPYC).", "pydefect, finite-size charge corrections, 10 runs: 2 to 4 s each on 4 vCPUs (AMD EPYC), summing to 30 s.", "Its runs, timed or not, include those on the perfect crystal, and the semilocal search for the defect's structures."]}}